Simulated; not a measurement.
{"formula": "Ta2NiS5", "space_group": "Cmcm", "property": "formation and cohesive energy", "units": {"formation energy": "eV per atom", "cohesive energy": "eV per atom"}, "notes": ["These energies are for 0 K, without zero-point motion, and without spin–orbit coupling unless their method names it.", "The starting structure is a calculated one from the Materials Project, with 16 atoms in the primitive cell.", "A method without structure_from relaxed the crystal itself. Its time sums all of its runs on this crystal, with any search of magnetic orders. A method with structure_from starts from that ground state, whose runs its time leaves out, and so does one with relaxed_again_from, which then relaxes the crystal by its own method. Runs on elements and free atoms, which many crystals share, are mostly left out too. Machines differ, so like runs' times can differ severalfold. K-points are counted before symmetry."], "notes_on_several_methods": [{"methods": ["B3LYP", "HSE06", "HSE06+D3", "HSEsol", "PBE0", "r²SCAN0", "r²SCANh", "HSE06, corrected for spin–orbit coupling"], "note": "Elemental Ni's magnetic order and energy are in doubt, since its d orbitals have several states. In our tests in HSE06, a ferromagnet of lower symmetry lay 0.05 eV per atom below the cubic one that was compared."}], "caution": "Some of these results are doubtful; see the notes after them.", "calculated": {"the local density approximation": [{"method": "LDA", "program": "our DFT code", "notes": ["Its PAW files were made for PBE, and in tests two programs' LDA formation energies typically differed by 0.01 eV per atom, and by 0.02 in oxides."], "values": {"formation energy": -1.013}, "vCPU_hours": 1.0, "longest_run": "Our DFT code, LDA single point (32 atoms, 80 k-points, spin-polarised, light settings): 41 s on 16 vCPUs (Intel Xeon)"}], "GGAs": [{"method": "BLYP", "program": "our DFT code", "caution": "Some of these results are doubtful; see the notes after them.", "values": {"formation energy": -0.97}, "vCPU_hours": 1.7, "longest_run": "Our DFT code, BLYP relaxation (16 atoms, 225 k-points, 28 steps): 2.7 min on 16 vCPUs (Intel Xeon)"}, {"method": "PBE", "program": "VASP 6.6.1", "values": {"formation energy": -0.941}}, {"method": "PBE", "program": "our DFT code", "values": {"formation energy": -0.948}, "vCPU_hours": 0.79, "longest_run": "Our DFT code, PBE single point (32 atoms, 48 k-points, spin-polarised, light settings): 26 s on 16 vCPUs (Intel Xeon)"}, {"method": "PBEsol", "program": "our DFT code", "values": {"formation energy": -0.985}, "vCPU_hours": 1.3, "longest_run": "Our DFT code, PBEsol single point (32 atoms, 80 k-points, spin-polarised, light settings): 58 s on 16 vCPUs (Intel Xeon)"}, {"method": "PBEsol", "program": "VASP 6.6.1", "values": {"formation energy": -0.979}}, {"method": "revPBE", "program": "our DFT code", "caution": "Some of these results are doubtful; see the notes after them.", "values": {"formation energy": -0.904}, "vCPU_hours": 0.8, "longest_run": "Our DFT code, revPBE relaxation (16 atoms, 225 k-points, 12 steps): 45 s on 16 vCPUs (Intel Xeon)"}, {"method": "RPBE", "program": "our DFT code", "caution": "Some of these results are doubtful; see the notes after them.", "values": {"formation energy": -0.897}, "vCPU_hours": 0.77, "longest_run": "Our DFT code, RPBE single point (16 atoms, 80 k-points, spin-polarised, light settings): 32 s on 4 vCPUs (AMD EPYC)"}], "GGAs with dispersion forces": [{"method": "BEEF-vdW", "program": "VASP 6.6.1", "values": {"formation energy": -0.916}}, {"method": "optB86b-vdW", "program": "VASP 6.6.1", "values": {"formation energy": -0.987}}, {"method": "optB88-vdW", "program": "VASP 6.6.1", "values": {"formation energy": -1.007}}, {"method": "PBE+D3", "program": "our DFT code", "values": {"formation energy": -0.957}, "vCPU_hours": 1.1, "longest_run": "Our DFT code, PBE+D3 single point with band energies (16 atoms, 160 k-points, bands at 505 k-points): 46 s on 16 vCPUs (Intel Xeon)"}, {"method": "rev-vdW-DF2", "program": "VASP 6.6.1", "values": {"formation energy": -0.986}}, {"method": "revPBE+D3", "program": "our DFT code", "values": {"formation energy": -0.96}, "vCPU_hours": 1.0, "longest_run": "Our DFT code, revPBE+D3 single point with band energies (16 atoms, 225 k-points, bands at 504 k-points): 26 s on 16 vCPUs (AMD EPYC)"}, {"method": "rVV10", "program": "VASP 6.6.1", "values": {"formation energy": -0.935}}, {"method": "vdW-DF-cx", "program": "VASP 6.6.1", "values": {"formation energy": -0.985}}, {"method": "vdW-DF2", "program": "VASP 6.6.1", "values": {"formation energy": -0.978}}, {"method": "vdW-DF3-opt2", "program": "VASP 6.6.1", "values": {"formation energy": -0.992}}], "meta-GGAs": [{"method": "LAK", "program": "VASP 6.6.1", "values": {"formation energy": -1.047}}, {"method": "MS2", "program": "VASP 6.6.1", "values": {"formation energy": -0.944}}, {"method": "OFR2", "program": "VASP 6.6.1", "notes": ["In our tests this functional took one or more elements, which it isn't run on, to energies that seem too low by over 0.1 eV per atom. A compound could do the same."], "values": {"formation energy": -1.004}}, {"method": "revTPSS", "program": "VASP 6.6.1", "notes": ["In our tests this functional took one or more elements, which it isn't run on, to energies that seem too low by over 0.1 eV per atom. A compound could do the same."], "values": {"formation energy": -0.928}}, {"method": "r²SCAN", "program": "our DFT code", "values": {"formation energy": -1.07, "cohesive energy": 5.49}, "vCPU_hours": 1.2, "longest_run": "Our DFT code, r²SCAN single point (32 atoms, 60 k-points, spin-polarised, light settings): 39 s on 16 vCPUs (Intel Xeon)"}, {"method": "r²SCAN", "program": "VASP 6.6.1", "values": {"formation energy": -1.071, "cohesive energy": 5.45}}, {"method": "r²SCAN", "program": "ABINIT 10.8.3", "values": {"formation energy": -1.072}}, {"method": "r²SCAN+D3", "program": "our DFT code", "values": {"formation energy": -1.065}, "vCPU_hours": 1.0, "longest_run": "Our DFT code, r²SCAN+D3 single point with band energies (16 atoms, 160 k-points, bands at 503 k-points): 46 s on 16 vCPUs (Intel Xeon)"}, {"method": "r²SCAN+D4", "program": "our DFT code", "values": {"formation energy": -1.075}, "vCPU_hours": 1.0, "longest_run": "Our DFT code, r²SCAN+D4 single point (32 atoms, 90 k-points, spin-polarised, light settings): 40 s on 16 vCPUs (Intel Xeon)"}, {"method": "r²SCAN+rVV10", "program": "our DFT code", "values": {"formation energy": -1.065, "cohesive energy": 5.69}, "vCPU_hours": 1.3, "longest_run": "Our DFT code, r²SCAN+rVV10 single point (32 atoms, 60 k-points, spin-polarised, light settings): 39 s on 16 vCPUs (Intel Xeon)"}, {"method": "r²SCAN-L", "program": "VASP 6.6.1", "notes": ["In our tests this functional took one or more elements, which it isn't run on, to energies that seem too low by over 0.1 eV per atom. A compound could do the same."], "values": {"formation energy": -1.034}}, {"method": "r²SCAN+rVV10, corrected for spin–orbit coupling", "program": "our DFT code", "structure_from": "r²SCAN+rVV10", "spin_orbit_shift_from": {"formation energy": "r²SCAN+rVV10+SOC in our DFT code"}, "values": {"formation energy": -1.061}, "vCPU_hours": 0.66, "longest_run": "Our DFT code, r²SCAN+rVV10+SOC single point with density of states (16 atoms, 54 k-points, 432-point k-mesh for the density of states): 2.2 min on 16 vCPUs (AMD EPYC)"}, {"method": "r²SCAN, corrected for spin–orbit coupling", "program": "our DFT code", "structure_from": "r²SCAN", "spin_orbit_shift_from": {"formation energy": "r²SCAN+SOC in our DFT code"}, "values": {"formation energy": -1.066}, "vCPU_hours": 0.63, "longest_run": "Our DFT code, r²SCAN+SOC single point with density of states (16 atoms, 54 k-points, 432-point k-mesh for the density of states): 2.1 min on 16 vCPUs (AMD EPYC)"}], "hybrid functionals": [{"method": "B3LYP", "program": "our DFT code", "caution": "Some of these results are doubtful; see the notes after them.", "values": {"formation energy": -1.08}, "vCPU_hours": 7.3, "longest_run": "Our DFT code, B3LYP relaxation (16 atoms, 40 k-points, 23 steps): 7.3 min on 16 vCPUs (AMD EPYC)"}, {"method": "HSE06", "program": "our DFT code", "values": {"formation energy": -1.055}, "vCPU_hours": 6.3, "longest_run": "Our DFT code, HSE06 single point (16 atoms, 40 k-points, spin-polarised): 9.7 min on 16 vCPUs (Intel Xeon)", "notes_on_the_results": {"notes": ["Its formation energy is from fcc Ni (space group Fm-3m, antiferromagnetic in the lowest state that our search found in HSE06, unlike the real metal), bcc Ta (space group Im-3m) and orthorhombic S₈ (space group Fddd)."]}}, {"method": "HSE06+D3", "program": "our DFT code", "values": {"formation energy": -1.026}, "vCPU_hours": 4.7, "longest_run": "Our DFT code, HSE06+D3 single point (16 atoms, 40 k-points, spin-polarised): 3.8 min on 16 vCPUs (AMD EPYC)"}, {"method": "HSEsol", "program": "our DFT code", "values": {"formation energy": -1.085}, "vCPU_hours": 14, "longest_run": "Our DFT code, HSEsol relaxation (16 atoms, 40 k-points, 7 steps): 17 min on 16 vCPUs (Intel Xeon)"}, {"method": "PBE0", "program": "our DFT code", "values": {"formation energy": -1.068}, "vCPU_hours": 5.2, "longest_run": "Our DFT code, PBE0 single point (16 atoms, 40 k-points, spin-polarised): 5.5 min on 16 vCPUs (Intel Xeon)", "notes_on_the_results": {"notes": ["Its formation energy is from fcc Ni (space group Fm-3m, antiferromagnetic in the lowest state that our search found in PBE0, unlike the real metal), bcc Ta (space group Im-3m) and orthorhombic S₈ (space group Fddd)."]}}, {"method": "r²SCAN0", "program": "our DFT code", "values": {"formation energy": -1.116}, "vCPU_hours": 4.3, "longest_run": "Our DFT code, r²SCAN0 single point (16 atoms, 40 k-points, spin-polarised): 4.7 min on 16 vCPUs (AMD EPYC)", "notes_on_the_results": {"notes": ["Its formation energy is from fcc Ni (space group Fm-3m, antiferromagnetic in the lowest state that our search found in r²SCAN0, unlike the real metal), bcc Ta (space group Im-3m) and orthorhombic S₈ (space group Fddd)."]}}, {"method": "r²SCANh", "program": "our DFT code", "values": {"formation energy": -1.097}, "vCPU_hours": 4.6, "longest_run": "Our DFT code, r²SCANh single point (16 atoms, 40 k-points, spin-polarised): 4.2 min on 16 vCPUs (AMD EPYC)"}, {"method": "HSE06, corrected for spin–orbit coupling", "program": "our DFT code", "structure_from": "HSE06", "spin_orbit_shift_from": {"formation energy": "r²SCAN+SOC in our DFT code"}, "values": {"formation energy": -1.051}, "vCPU_hours": 5.3, "longest_run": "Our DFT code, HSE06+SOC single point with band energies (16 atoms, 40 k-points, bands at 4 k-points): 7.6 min on 32 vCPUs (Intel Xeon)", "notes_on_the_results": {"notes": ["Its formation energy is from fcc Ni (space group Fm-3m, antiferromagnetic in the lowest state that our search found in HSE06, unlike the real metal), bcc Ta (space group Im-3m) and orthorhombic S₈ (space group Fddd)."]}}]}, "without_a_value": [{"methods": ["SCAN in VASP"], "why": "Our set-up doesn't run it."}, {"methods": ["AM05 in VASP"], "why": "It ran, and gave no value of this that we count. Its report says: Elemental S couldn't be calculated in AM05, so there is no formation energy."}, {"methods": ["PBE+U in our DFT code"], "why": "It ran, and gave no value of this that we count."}], "notes_on_the_results": {"notes_on_several_methods": [{"methods": ["BLYP", "revPBE", "RPBE", "B3LYP"], "note": "Its relaxation moved far from the starting structure, so its bonding may differ from the real crystal's."}, {"methods": ["BLYP", "revPBE", "RPBE", "B3LYP"], "note": "Its layers, chains or molecules are all but unbound in this functional, so its volume probably depends on where the relaxation stopped."}]}}